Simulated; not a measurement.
{"formula": "SrMn2(P2O7)2", "space_group": "P-1", "property": "altermagnetism and spin splitting", "method": {"name": "r²SCAN+U (U = 1.7 eV on Mn)", "program": "dft", "known_error": "Its classing of a given order agreed with a second analysis for all 137 antiferromagnets in our tests, so it is as sure as the calculated order and structure."}, "notes": ["The remaining notes are on the crystal's structure and ground state.", "In our tests on oxides, the gap in r²SCAN with a U missed measured ones by 0.5 eV on average, and was about as often too wide as too narrow.", "r²SCAN+U can choose the wrong magnetic order, or give one to a crystal that really has none."], "structure": {"cell": {"a": 4.778, "b": 7.193, "c": 7.953, "alpha": 87.02, "beta": 85.25, "gamma": 71.02}, "sites": [["Sr", "1a", 0, 0, 0], ["Mn", "1b", 0, 0, 0.5], ["Mn", "1e", 0.5, 0.5, 0], ["P", "2i", 0.0284, 0.3776, 0.2411], ["P", "2i", 0.3933, 0.2249, 0.7043], ["O", "2i", 0.0975, 0.1877, 0.342], ["O", "2i", 0.1164, 0.6459, 0.9194], ["O", "2i", 0.1874, 0.1026, 0.7122], ["O", "2i", 0.2007, 0.4503, 0.6556], ["O", "2i", 0.3114, 0.4281, 0.1991], ["O", "2i", 0.3731, 0.8162, 0.4424], ["O", "2i", 0.4883, 0.7757, 0.1228]], "relaxed_in": "r²SCAN+U (U = 1.7 eV on Mn)", "starting_structure": "a guess, made by putting other elements into another crystal's structure, and relaxing or resizing it with learned potentials"}, "values": {"is_altermagnet": false, "largest_spin_moment_within_a_sphere_μB": 3.32}, "ground_state": {"method": "r²SCAN+U", "program": "dft", "energy_above_hull_meV_per_atom": 0, "magnetic_order": "antiferromagnetic"}, "notes_on_the_results": {"notes": ["In the calculated order, spins are parallel out to 4.78 Å, and opposed in all of the Mn1–Mn2 pairs at 5.36 Å and in none at 5.38 Å. An element's sites are numbered as they come in the structure. The real crystal's pattern can be another.", "It isn't an altermagnet, since a translation takes one spin's atoms to the other's, which makes the two spins' bands the same at every k-point. None of the orders that were searched is one."]}}